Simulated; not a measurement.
{"material": "amorphous SiO₂/largely crystalline HfO₂ with an oxide layer of 50% La and 50% Mg", "family": "dipole layers between amorphous silica and largely crystalline hafnia", "design": {"dopant": "La", "codopant": "Mg", "share": 50}, "added_cations_1e14_per_cm2": {"La": 3.63, "Mg": 3.63}, "method": "Learned potentials made this structure. NEP89 quenched the two films, and PET-MAD relaxed them, and then, with every mass set to 25 u, melted the middle of the stack at 5000 K, held it at 3200 K for 4.5 ps, cooled it to 1400 K in 9 ps and then to 100 K, and relaxed it. r²SCAN at 500 eV (PAW, Γ point, dipole correction) then relaxed it for up to 12 steps, towards 0.12 eV/Å. Atoms tagged 0 stayed where the potentials put them, and those tagged 2 moved as one body. The undoped stacks' and crystalline oxides' values were calculated beforehand in the DFT code, with the same PAW files. A threshold shift is the vacuum step of a blank, which is the same stack with a layer of HfO₂, less this stack's.", "check_against_measurements": "This method missed its check: for six elements, differences between mean shifts were 0.32 V off, where 0.25 was allowed and predicting no change gives 0.44. That supports a large change's direction, and not its size. The other quantities are unchecked.", "limits": "There is no silicon channel, gate metal or fixed charge, and the layer was put at the interface by hand. The potentials have no explicit long-range electrostatics. PET-MAD's energies favour large dipoles more than r²SCAN's do, so it probably exaggerates differences between layers. The slab's free faces can set its gap. The melt's height is fixed by an assumed volume for each oxide, which the added thickness mostly repeats.", "note": "This is one small glass. Its step scatters from glass to glass by 0.6 to 1.2 V, depending on the layer, so only the mean of many is a prediction. A state's shares are as the DFT code divides it among the atoms, and another division would give other shares.", "zero_of_the_shifts": "The blank only adds HfO₂ to HfO₂, which should shift nothing, yet its vacuum step lies 0.26 ± 0.05 V from that of the stack with no layer, for an unknown cause. So the zero of these shifts is unsure by about that much, and those from the blank were mostly more negative than the measured ones.", "threshold_shift_of_all_cells_V": {"mean": -0.512, "standard_error": 0.077, "cells": 128, "mean_from_the_stack_with_no_layer": -0.247}, "r2SCAN": {"vacuum_step_hafnia_less_silica_eV": -0.662, "slab_gap_eV": 4.32, "highest_filled_state_shares": {"Si": 0.01, "O": 0.95, "Hf": 0.02, "Mg": 0.01, "La": 0.01}, "lowest_empty_state_shares": {"Si": 0.0, "O": 0.41, "Hf": 0.55, "Mg": 0.0, "La": 0.04}, "threshold_shift_V": 0.04, "largest_force_left_eV_per_angstrom": 0.111, "dopants": {"La": {"effective_coordination_number": 5.32, "oxygen_bond_angstrom": 2.429, "share_of_its_oxygens_on_Si": 0.26, "share_of_its_oxygens_on_Hf": 0.84}, "Mg": {"effective_coordination_number": 3.86, "oxygen_bond_angstrom": 1.979, "share_of_its_oxygens_on_Si": 0.79, "share_of_its_oxygens_on_Hf": 0.43}}, "Si_O_Si_bridges": 40, "oxygens_on_one_Si": 16, "O_O_bonds": 0}, "structure_from_the_learned_potentials": {"cell_angstrom": [10.5, 10.5, 29.0], "elements": "Si O O Si Si O O O O Si O O O Si O Si O Si O O O O Si O Si Si Si Si O O Si O O O Si Si Si Si O O O O Si O O O Si O O O O O O O O Si O O O O O O O O O Si O Si O Si O Si O O O Hf O O Hf O Hf Hf Hf O O Hf Hf O Hf O O O Hf O Hf O O O O O Hf Hf O O Hf O Hf O O O O O O Hf Hf O O Hf O O O O O Hf O Hf O O O Hf O Hf O O O Hf Hf O O Hf O O O O Mg O La O O O La Mg O O Mg La O O La O Mg O", "tags": "011110101110101011011100011100110011010010000101001111111101111000100001212211212121211222211211112122212211112111122122121122222212211212112121111111111111111111", "positions_angstrom": [[6.169, 8.598, 8.548], [3.415, 1.164, 12.478], [10.216, 3.278, 9.496], [0.575, 8.262, 11.531], [6.381, 7.613, 11.368], [3.147, 6.063, 6.789], [3.77, 5.551, 10.254], [7.966, 6.501, 6.045], [5.614, 8.16, 10.017], [9.65, 1.792, 11.786], [9.342, 4.43, 16.14], [3.481, 0.656, 8.208], [6.616, 8.547, 12.68], [1.668, 5.991, 7.479], [0.77, 9.148, 17.98], [1.436, 3.488, 6.18], [4.137, 9.452, 11.842], [4.695, 0.487, 11.735], [7.749, 8.847, 8.739], [3.624, 3.06, 14.621], [5.09, 1.028, 10.259], [3.876, 4.381, 12.486], [9.06, 3.06, 6.525], [9.16, 4.525, 7.17], [2.323, 1.757, 8.396], [1.122, 3.312, 10.31], [6.02, 9.651, 13.74], [2.262, 6.06, 10.407], [2.502, 4.258, 5.166], [5.231, 5.897, 5.389], [8.738, 7.79, 9.527], [7.854, 7.16, 10.758], [0.892, 1.212, 8.918], [1.892, 6.64, 8.958], [10.36, 0.433, 14.392], [8.9, 5.733, 15.162], [6.396, 6.218, 6.532], [0.244, 7.977, 14.332], [6.425, 4.864, 7.47], [9.197, 1.808, 7.559], [8.878, 3.143, 12.104], [5.918, 7.503, 7.388], [6.14, 3.351, 6.893], [2.119, 2.193, 6.844], [5.834, 2.175, 7.962], [2.518, 2.921, 9.547], [3.899, 4.96, 5.816], [6.934, 9.819, 15.085], [10.445, 3.09, 5.585], [4.702, 3.563, 6.144], [1.461, 0.662, 14.218], [6.069, 4.046, 10.947], [1.265, 4.812, 10.95], [10.254, 7.64, 12.814], [9.43, 0.884, 19.199], [4.875, 4.99, 11.317], [5.599, 6.334, 11.966], [1.238, 9.626, 12.003], [7.493, 2.953, 6.01], [7.601, 6.385, 15.77], [10.099, 8.354, 10.235], [1.858, 7.241, 11.397], [0.782, 2.346, 11.62], [9.209, 6.753, 8.376], [0.376, 6.528, 6.558], [5.028, 0.92, 8.627], [10.038, 9.378, 14.857], [9.854, 1.72, 9.041], [5.696, 10.062, 8.127], [9.309, 6.097, 6.928], [1.32, 4.409, 7.539], [4.471, 4.307, 14.021], [7.328, 10.19, 22.016], [10.243, 6.754, 15.28], [2.074, 2.454, 23.781], [5.578, 3.826, 22.306], [10.222, 6.305, 18.528], [7.512, 5.929, 18.749], [3.83, 6.409, 23.409], [3.928, 9.125, 17.766], [2.078, 3.824, 22.308], [7.155, 7.712, 19.631], [9.077, 9.076, 22.309], [7.142, 0.728, 17.401], [5.58, 5.264, 23.832], [9.082, 4.691, 18.353], [0.584, 7.772, 19.526], [7.326, 7.664, 21.824], [0.33, 6.411, 23.409], [0.325, 7.663, 21.824], [9.078, 7.705, 23.782], [5.594, 8.969, 20.185], [2.786, 9.739, 13.312], [5.579, 0.014, 23.832], [3.764, 2.723, 16.672], [5.955, 0.534, 12.816], [4.742, 6.473, 17.523], [9.742, 1.308, 15.627], [2.075, 7.704, 23.784], [1.917, 3.61, 20.258], [2.077, 9.075, 22.31], [7.329, 6.41, 23.408], [3.822, 7.663, 21.825], [4.186, 1.244, 18.384], [0.328, 1.161, 23.406], [0.328, 10.188, 22.018], [0.267, 2.283, 19.757], [5.405, 6.361, 19.975], [4.158, 5.712, 14.782], [5.09, 1.303, 15.954], [0.324, 2.412, 21.822], [4.564, 9.372, 14.513], [5.469, 4.029, 16.561], [0.597, 2.981, 16.077], [5.686, 4.828, 18.572], [9.078, 0.014, 23.832], [3.821, 2.412, 21.823], [3.571, 2.571, 19.799], [0.329, 4.94, 22.019], [2.078, 0.013, 23.833], [2.134, 4.158, 16.435], [5.575, 2.456, 23.778], [2.288, 8.982, 20.118], [3.991, 7.703, 19.478], [2.08, 5.262, 23.834], [3.828, 1.162, 23.407], [9.075, 2.456, 23.778], [3.828, 4.939, 22.019], [5.575, 7.705, 23.78], [9.078, 3.826, 22.306], [5.521, 3.428, 20.163], [7.328, 1.162, 23.405], [3.827, 10.188, 22.019], [1.961, 1.124, 19.749], [3.792, 3.913, 18.373], [5.577, 9.076, 22.308], [5.634, 10.018, 16.71], [7.323, 2.415, 21.822], [6.965, 8.713, 17.858], [2.403, 10.41, 18.254], [9.079, 5.264, 23.832], [9.162, 3.643, 20.163], [7.329, 4.941, 22.016], [2.304, 6.758, 18.894], [7.315, 4.289, 12.446], [9.196, 1.071, 10.367], [7.089, 2.547, 15.761], [0.018, 3.224, 18.016], [7.383, 3.455, 18.07], [0.741, 3.448, 14.14], [2.585, 6.366, 16.545], [2.231, 2.41, 13.344], [1.985, 1.475, 16.878], [1.847, 8.18, 14.467], [10.271, 4.399, 12.811], [9.021, 9.781, 17.36], [8.755, 5.254, 13.627], [9.57, 0.746, 13.003], [7.258, 1.68, 19.574], [9.06, 8.534, 19.949], [5.766, 5.969, 15.834], [6.08, 4.005, 13.974]]}, "structure_after_r2SCAN": {"cell_angstrom": [10.5, 10.5, 29.0], "elements": "Si O O Si Si O O O O Si O O O Si O Si O Si O O O O Si O Si Si Si Si O O Si O O O Si Si Si Si O O O O Si O O O Si O O O O O O O O Si O O O O O O O O O Si O Si O Si O Si O O O Hf O O Hf O Hf Hf Hf O O Hf Hf O Hf O O O Hf O Hf O O O O O Hf Hf O O Hf O Hf O O O O O O Hf Hf O O Hf O O O O O Hf O Hf O O O Hf O Hf O O O Hf Hf O O Hf O O O O Mg O La O O O La Mg O O Mg La O O La O Mg O", "tags": "011110101110101011011100011100110011010010000101001111111101111000100001212211212121211222211211112122212211112111122122121122222212211212112121111111111111111111", "positions_angstrom": [[6.169, 8.598, 8.548], [3.469, 1.272, 12.447], [10.229, 3.288, 9.464], [0.596, 8.402, 11.477], [6.424, 7.682, 11.382], [3.147, 6.063, 6.789], [3.793, 5.699, 10.206], [7.966, 6.501, 6.045], [5.638, 8.185, 10.026], [9.654, 1.85, 11.772], [9.324, 4.654, 15.97], [3.481, 0.656, 8.208], [6.656, 8.628, 12.689], [1.668, 5.991, 7.479], [0.776, 9.722, 17.964], [1.436, 3.488, 6.18], [4.195, 9.548, 11.812], [4.736, 0.583, 11.705], [7.749, 8.847, 8.739], [3.638, 3.229, 14.518], [5.114, 1.108, 10.23], [3.925, 4.403, 12.317], [9.06, 3.06, 6.525], [9.16, 4.525, 7.17], [2.323, 1.757, 8.396], [1.135, 3.327, 10.278], [6.099, 9.81, 13.696], [2.261, 6.109, 10.418], [2.502, 4.258, 5.166], [5.231, 5.897, 5.389], [8.758, 7.815, 9.518], [7.891, 7.206, 10.77], [0.892, 1.212, 8.918], [1.892, 6.64, 8.958], [10.395, 0.611, 14.406], [8.927, 5.937, 14.972], [6.396, 6.218, 6.532], [0.243, 8.204, 14.305], [6.425, 4.864, 7.47], [9.197, 1.808, 7.559], [8.888, 3.212, 12.06], [5.918, 7.503, 7.388], [6.14, 3.351, 6.893], [2.119, 2.193, 6.844], [5.834, 2.175, 7.962], [2.531, 2.936, 9.52], [3.899, 4.96, 5.816], [7.01, 10.092, 15.016], [10.445, 3.09, 5.585], [4.702, 3.563, 6.144], [1.491, 0.77, 14.151], [6.141, 4.208, 10.767], [1.292, 4.826, 10.917], [10.217, 7.982, 12.786], [9.34, 1.499, 19.185], [4.925, 5.091, 11.205], [5.637, 6.398, 11.958], [1.374, 9.736, 11.834], [7.493, 2.953, 6.01], [7.625, 6.578, 15.587], [10.122, 8.426, 10.17], [1.778, 7.253, 11.417], [0.785, 2.368, 11.581], [9.209, 6.753, 8.376], [0.376, 6.528, 6.558], [5.028, 0.92, 8.627], [10.072, 9.578, 14.929], [9.854, 1.72, 9.041], [5.696, 10.062, 8.127], [9.309, 6.097, 6.928], [1.32, 4.409, 7.539], [4.464, 4.454, 13.865], [7.299, 10.865, 21.937], [10.266, 6.922, 15.162], [2.045, 3.129, 23.702], [5.549, 4.501, 22.227], [10.244, 6.844, 18.391], [7.537, 6.434, 18.736], [3.801, 7.084, 23.33], [3.953, 9.691, 17.794], [2.049, 4.499, 22.229], [7.126, 8.23, 19.565], [9.048, 9.751, 22.23], [7.109, 1.15, 17.353], [5.552, 5.939, 23.753], [9.089, 5.218, 18.222], [0.577, 8.307, 19.43], [7.297, 8.339, 21.745], [0.301, 7.086, 23.33], [0.296, 8.338, 21.745], [9.049, 8.38, 23.703], [5.608, 9.605, 20.13], [2.817, 9.861, 13.251], [5.55, 0.689, 23.752], [3.778, 3.113, 16.587], [6.036, 0.641, 12.715], [4.911, 6.872, 17.096], [9.797, 1.557, 15.596], [2.046, 8.379, 23.705], [1.863, 4.303, 20.182], [2.048, 9.75, 22.231], [7.3, 7.086, 23.329], [3.794, 8.338, 21.746], [4.132, 1.915, 18.383], [0.299, 1.836, 23.327], [0.299, 10.864, 21.939], [0.207, 2.871, 19.705], [5.332, 6.996, 19.727], [4.124, 5.886, 14.533], [5.05, 1.588, 15.942], [0.295, 3.088, 21.743], [4.643, 9.554, 14.481], [5.456, 4.332, 16.411], [0.58, 3.313, 15.998], [5.707, 5.41, 18.34], [9.049, 0.689, 23.753], [3.792, 3.088, 21.744], [3.516, 3.321, 19.702], [0.3, 5.615, 21.94], [2.05, 0.688, 23.754], [2.134, 4.477, 16.224], [5.546, 3.131, 23.698], [2.234, 9.628, 20.088], [3.933, 8.416, 19.562], [2.052, 5.938, 23.754], [3.799, 1.837, 23.328], [9.046, 3.131, 23.699], [3.799, 5.614, 21.94], [5.546, 8.38, 23.701], [9.049, 4.502, 22.227], [5.475, 4.113, 20.047], [7.3, 1.837, 23.326], [3.798, 10.864, 21.94], [1.923, 1.791, 19.669], [3.736, 4.581, 18.184], [5.548, 9.752, 22.229], [5.66, 10.319, 16.598], [7.294, 3.09, 21.742], [6.958, 9.136, 17.791], [2.408, 10.994, 18.246], [9.05, 5.939, 23.753], [9.163, 4.306, 20.063], [7.3, 5.616, 21.937], [2.358, 7.381, 18.832], [7.353, 4.43, 12.304], [9.184, 1.098, 10.37], [7.109, 2.896, 15.708], [0.066, 3.76, 17.94], [7.387, 3.982, 17.942], [0.747, 3.562, 14.029], [2.721, 6.635, 16.53], [2.257, 2.507, 13.303], [1.966, 1.862, 16.775], [1.852, 8.369, 14.413], [10.302, 4.497, 12.687], [9.022, 10.266, 17.393], [8.803, 5.448, 13.438], [9.588, 0.828, 13.007], [7.146, 2.256, 19.492], [9.049, 9.071, 19.798], [5.785, 6.235, 15.444], [6.095, 4.198, 13.843]]}, "run_times": ["melt and quench of 2 cells with the learned potential PET-MAD, 64 runs (162 atoms): 2,331 to 4,431 s each on 4 vCPUs (AMD EPYC, Intel Xeon).", "r²SCAN relaxation, 128 runs (162 atoms): 132 to 919 s each on 16 vCPUs (AMD EPYC, Intel Xeon).", "HSE06 single point, 4 runs (162 atoms): 407 to 680 s each on 16 vCPUs (AMD EPYC, Intel Xeon)."]}